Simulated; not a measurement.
{"formula": "Ca3Ge2P4", "space_group": "P2_1/c", "property": "electric field gradients and quadrupole couplings", "method": {"name": "r²SCAN", "program": "dft", "known_error": "In our tests on 74 crystals, 83 quadrupole couplings of various elements lay typically 10% from the measured ones, and within 25% four times in five, though small ones can be far off."}, "notes": ["The gradients are for atoms at rest. Vzz is the tensor's principal value of largest size. A coupling is the size of eQVzz/h, for the isotope's tabulated quadrupole moment Q (Stone, IAEA, INDC(NDS)-0833, 2021). A site's number counts its element's sites in the structure's order."], "structure": {"cell": {"a": 7.127, "b": 17.474, "c": 7.056, "beta": 111.73}, "sites": [["Ca", "4e", 0.2157, 0.1831, 0.0117], ["Ca", "4e", 0.2571, 0.0607, 0.5115], ["Ca", "4e", 0.2622, 0.5596, 0.5043], ["Ge", "4e", 0.2092, 0.6259, 0.0303], ["Ge", "4e", 0.3187, 0.742, 0.9158], ["P", "4e", 0.0049, 0.5592, 0.7502], ["P", "4e", 0.0367, 0.6852, 0.224], ["P", "4e", 0.4905, 0.1974, 0.7731], ["P", "4e", 0.4998, 0.5661, 0.2448]], "relaxed_in": "r²SCAN", "starting_structure": "a measured one from the Crystallography Open Database"}, "values": {"sites": {"Ca1": {"Vzz_1e21_V_per_m2": 2.36, "asymmetry": 0.29, "Vzz_axis": "towards a neighbouring P", "isotope": "43Ca", "quadrupole_coupling_size_MHz": 2.33, "highest_NQR_line_MHz": 0.496}, "Ca2": {"Vzz_1e21_V_per_m2": -1.92, "asymmetry": 0.19, "Vzz_axis": "towards a neighbouring P", "isotope": "43Ca", "quadrupole_coupling_size_MHz": 1.9, "highest_NQR_line_MHz": 0.405}, "Ca3": {"Vzz_1e21_V_per_m2": -1.8, "asymmetry": 0.4, "Vzz_axis": "towards a neighbouring P", "isotope": "43Ca", "quadrupole_coupling_size_MHz": 1.78, "highest_NQR_line_MHz": 0.375}, "Ge1": {"Vzz_1e21_V_per_m2": 5.64, "asymmetry": 0.29, "isotope": "73Ge", "quadrupole_coupling_size_MHz": 26.7, "highest_NQR_line_MHz": 4.42}, "Ge2": {"Vzz_1e21_V_per_m2": -5.37, "asymmetry": 0.17, "isotope": "73Ge", "quadrupole_coupling_size_MHz": 25.4, "highest_NQR_line_MHz": 4.23}, "P1": {"Vzz_1e21_V_per_m2": 8.92, "asymmetry": 0.04}, "P2": {"Vzz_1e21_V_per_m2": -8.59, "asymmetry": 0.43}, "P3": {"Vzz_1e21_V_per_m2": -9.13, "asymmetry": 0.52}, "P4": {"Vzz_1e21_V_per_m2": 8.64, "asymmetry": 0.14}}}, "ground_state": {"method": "r²SCAN", "program": "dft", "energy_above_hull_meV_per_atom": 0, "magnetic_order": "none"}, "notes_on_the_results": {"notes": ["The remaining notes are on the crystal's structure and ground state.", "At its size, the gap in r²SCAN is typically 20 to 40% too narrow, by our tests, and can be under half the real one."]}, "run_times": {"this_property": ["r²SCAN single point with electric field gradients (36 atoms, 60 k-points): 19 s on 16 vCPUs (AMD EPYC)."]}}